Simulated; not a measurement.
{"formula": "Mg2GaCr3S8", "space_group": "R-3m", "property": "electronic permittivity and Born charges", "method": {"name": "HSE06 perturbation theory, with the ions held, on the structure from r²SCAN, in its magnetic order", "program": "dft", "known_error": "In our tests of HSE06 on 15 magnetic insulators, beside four in which it gave no value or didn't finish, the electronic permittivity was typically 6% from the measured one, and no crystal's mean error was much over 10%, except in two compounds of Eu, whose values were 20 and 51% too high."}, "notes": ["The indices and the reflectance, at normal incidence, hold well below the gap and above the vibrations, and the polarisability is by Clausius and Mossotti's relation. A single permittivity is a mean over directions, and the single index and the reflectance follow from the mean electronic permittivity. The principal indices are listed lowest first, and the birefringence is their spread.", "Tensors have x along a and y in the plane of a and b, and a Born tensor is that of the atom at its site's listed position, with a row for each direction of the field. An element's sites are numbered in the structure's order.", "The structure's stability wasn't tested in HSE06.", "The remaining notes are on the crystal's structure and ground state.", "r²SCAN can choose the wrong magnetic order, or give one to a crystal that really has none."], "caution": "Some of these results are doubtful; see the notes after them.", "structure": {"cell": {"a": 7.217, "c": 17.694}, "sites": [["Mg", "6c", 0, 0, 0.3756], ["Ga", "3a", 0, 0, 0], ["Cr", "9d", 0.5, 0, 0.5], ["S", "6c", 0, 0, 0.2378], ["S", "18h", 0.151, 0.849, 0.0887]], "relaxed_in": "r²SCAN", "starting_structure": "a calculated one from the Materials Project"}, "values": {"electronic_permittivity": 6.44, "refractive_index": 2.54, "principal_refractive_indices": [2.49, 2.562, 2.562], "birefringence": 0.072, "reflectance_below_the_gap": 0.189, "electronic_polarisability_Å3_per_formula_unit": 40.9, "electronic_permittivity_tensor": [[6.56, 0, 0], [0, 6.56, 0], [0, 0, 6.2]], "born_charges_e": [{"site": "Mg", "mean": 2.27, "tensor": [[2.19, 0, 0], [0, 2.19, 0], [0, 0, 2.43]]}, {"site": "Ga", "mean": 3.4, "tensor": [[2.51, 0, 0], [0, 2.51, 0], [0, 0, 5.18]]}, {"site": "Cr", "mean": 2.21, "tensor": [[1.61, 0, 0], [0, 3.57, -0.61], [0, -0.53, 1.46]]}, {"site": "S1", "mean": -1.73, "tensor": [[-1.8, 0, 0], [0, -1.8, 0], [0, 0, -1.61]]}, {"site": "S2", "mean": -1.85, "tensor": [[-1.8, -0.07, 0.02], [-0.07, -1.89, -0.01], [0.2, -0.11, -1.87]]}]}, "ground_state": {"method": "r²SCAN", "program": "dft", "energy_above_hull_meV_per_atom": 28, "magnetic_order": "antiferromagnetic"}, "notes_on_the_results": {"notes": ["Those differ slightly, which adds to the error of any difference between the runs, and can by itself fail a check.", "The field's k-mesh was a little too coarse. So HSE06's response is corrected by half of the change that PBEsol+U shows from that mesh to a converged one, since HSE06's electronic permittivity changed by about that share in our tests. Uncorrected, the mean electronic permittivity is 6.39.", "The remaining notes are on the crystal's structure and ground state.", "Without a U, the gap in r²SCAN of a compound with moments on an open d shell can be several times too narrow."]}, "run_times": {"this_property": ["HSE06 single point (28 atoms, 16 k-points, spin-polarised): 82 s on 16 vCPUs (Intel Xeon).", "HSE06 DFPT permittivity and Born charges with their ground state (28 atoms, 16 k-points, spin-polarised): 22 min on 32 vCPUs (Intel Xeon).", "PBEsol+U single point (28 atoms, 25 k-points, spin-polarised): 22 s on 4 vCPUs (Intel Xeon Platinum 8259CL).", "PBEsol+U single point (28 atoms, 108 k-points, spin-polarised): 12 s on 16 vCPUs (AMD EPYC).", "PBEsol+U single point with band energies, 2 runs (28 atoms, 108 k-points, spin-polarised): 11 s (bands at 3 k-points) and 23 s (bands at 26 k-points) on 16 vCPUs (AMD EPYC).", "PBEsol+U DFPT permittivity and Born charges with their ground state (28 atoms, 16 k-points, spin-polarised): 1.7 min on 16 vCPUs (AMD EPYC).", "PBEsol+U DFPT permittivity and Born charges with their ground state (28 atoms, 32 k-points, further k-points of its own for the field's response, spin-polarised): 61 s on 16 vCPUs (AMD EPYC).", "Together these used 13 vCPU-hours."]}}